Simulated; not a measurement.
{"reaction": "YCl2(NCO) → YCl2 + NCO", "what": "Loss of NCO from dichloro(isocyanato)yttrium as a radical, in the gas", "ligands": {"NCO": "isocyanato"}, "about": "Each species is calculated as one uncharged molecule in vacuum, in its lowest form found, whatever its form in a real solid, liquid or vapour. Molecules are chosen to fill series, and some have never been made.", "series": ["Loss of NCO from MCl2(NCO) as a radical, in the gas", "Loss of X from YCl2X as a radical, in the gas", "Loss of NCO from Y(NCO)Z2 as a radical, in the gas"], "method": {"program": "The DFT code, in Gaussian basis sets, with all electrons and scalar relativity (X2C).", "structures": "Shapes, conformers and spins were searched with the learned potential OrbMol-v2. The lowest few of each spin were then relaxed in PBE0-D3(BJ), which also gave the harmonic vibrations. That used x2c-TZVPPall on C and H, and the energies' basis on other atoms.", "energies": "Single points on those structures, each with a search for lower electronic states, in x2c-TZVPPall (quadruple zeta from K on) with added diffuse functions, and with no counterpoise correction. Open shells are unrestricted, and so is a singlet where that lowers it. Each species has the spin that is lowest in ωB97M-V, which is the main method. ωB97M(2) is a double hybrid. Its second-order term can fail badly for a partly filled d shell, above all in the first row.", "CCSD(T)": "On restricted Hartree–Fock orbitals, in x2c-TZVPPall, plus MP2's change on going to x2c-QZVPPall with added diffuse functions. Hf to Hg instead have cc-pwCVTZ-PP and cc-pwCVQZ-PP, with core potentials. The valence is correlated, with any shells just under it, and the rest is frozen. It isn't extrapolated to a complete basis.", "thermal_terms": "An ideal gas at 1 bar, of rigid rotors with PBE0-D3(BJ)'s unscaled harmonic vibrations. The entropy of modes under about 100 cm⁻¹ is damped by Grimme's formula. Only one conformer counts, so entropies and free energies of floppy molecules are rough. All the methods share these terms, and the spin–orbit shift.", "charges_and_bond_orders": "Intrinsic charges and spin populations come from the DFT code's own form of intrinsic atomic orbitals, and bond orders are Wiberg–Mayer indices in similar orbitals.", "spin_orbit_coupling": "Its shift is that of self-consistent two-component PBE0, in a triple-zeta basis with spin–orbit core potentials on heavy atoms. A light degenerate radical has its first-order lowering instead, and a free F, Cl or Br atom has its hydride's shift plus that lowering (an atom's from the DFT code's built-in PBE atom)."}, "check_against_measurements": "This reaction counts as unchecked, as the check had too few cases like it. On 30 measured transition metals' bond enthalpies (nearly all to F, Cl or methyl, and none of them to Zr or Hf), ωB97M-V is off by a mean of 18 kJ/mol (4.8%), and passes the marks that were set beforehand.", "check_of_the_search": "Of 139 random reactions that were searched again, with 2.5 times the effort and other random starts, 0 of 263 species and 2 of 32 saddles came out over 4 kJ/mol lower. The largest fall in a barrier was 41 kJ/mol (13%). The reaction enthalpies moved by a mean of 0.1 kJ/mol (0.04%). That leaves out 1 whose repeat hadn't ended.", "products_less_reactants": {"enthalpy_at_298_K_kJ_per_mol": {"ωB97M-V": 516.2, "PBE0-D3(BJ)": 506.5, "r²SCAN-D4": 503.5, "ωB97M(2)": 510.8, "CCSD(T)": 514.6}, "agreement": "The 5 values agree on its sign. They span 13 kJ/mol, or 2% of ωB97M-V's.", "its_parts_kJ_per_mol": {"ωB97M-V electronic energy": 524.3, "spin–orbit shift": -0.5, "PBE0-D3(BJ) zero-point energy": -7.8, "heating to 298 K": 0.3}, "PBE0-D3(BJ)_entropy_at_298_K_J_per_mol_K": 155, "ωB97M-V_Gibbs_energy_at_1_bar_kJ_per_mol": {"298 K": 470, "500 K": 437, "700 K": 403}, "D3(BJ)_dispersion's_part_of_PBE0's_value_kJ_per_mol": 3.5}, "the_broken_bond_in_PBE0-D3(BJ)": {"ligand": "NCO", "distances_Å": {"Y–N": 2.123}, "bond_order": 0.77, "relaxed_force_constant_N_per_m": 247, "ligand's_intrinsic_charge_e": -0.49, "ligand's_Bader_charge_e": -0.75, "electronic_energy_to_part_the_unrelaxed_fragments_kJ_per_mol": 515, "their_relaxation_afterwards_kJ_per_mol": {"the rest": -1, "the ligand": -1}}, "ceilings_on_the_rate": {"method": "A rough ceiling, as no path was searched: the equilibrium constant, times the rate at which the two products would rejoin if every collision of hard spheres 5 Å across did so, and at most kT/h. A barrier to rejoining, a change of spin or the need to line up makes the real rate lower, perhaps by powers of ten. It's the forward rate alone, in the high-pressure limit, so a small molecule at a reactor's pressure can be far slower, and a surface far faster. The rates aren't checked against measurements, and an error of 10 kJ/mol changes one 8-fold at 300 °C. The methods share their entropies, whose error can be tenfold too, and isn't in the spread.", "200 °C": {"log10_of_the_rate_per_s": {"ωB97M-V": -38.9, "PBE0-D3(BJ)": -37.8, "r²SCAN-D4": -37.5, "ωB97M(2)": -38.3, "CCSD(T)": -38.7}, "spread_across_methods_in_powers_of_ten": 1.4, "in_ωB97M-V": {"set_by": "the products' parting", "ΔH_kJ_per_mol": 515, "log10_of_the_prefactor_of_exp(−ΔH/RT)_per_s": 18.0}}, "300 °C": {"log10_of_the_rate_per_s": {"ωB97M-V": -28.9, "PBE0-D3(BJ)": -28.0, "r²SCAN-D4": -27.7, "ωB97M(2)": -28.4, "CCSD(T)": -28.7}, "spread_across_methods_in_powers_of_ten": 1.2, "in_ωB97M-V": {"set_by": "the products' parting", "ΔH_kJ_per_mol": 514, "log10_of_the_prefactor_of_exp(−ΔH/RT)_per_s": 17.9}}, "400 °C": {"log10_of_the_rate_per_s": {"ωB97M-V": -21.9, "PBE0-D3(BJ)": -21.1, "r²SCAN-D4": -20.9, "ωB97M(2)": -21.5, "CCSD(T)": -21.8}, "spread_across_methods_in_powers_of_ten": 1.0, "in_ωB97M-V": {"set_by": "the products' parting", "ΔH_kJ_per_mol": 513, "log10_of_the_prefactor_of_exp(−ΔH/RT)_per_s": 17.9}}}, "species": [{"species": "YCl2(NCO)", "name": "dichloro(isocyanato)yttrium", "formula": "CCl2NOY", "spin": "singlet", "starts_relaxed": {"by the learned potential": 24, "by DFT, until clearly higher": 3}, "in_PBE0-D3(BJ)": {"bonds_to_the_centre": [{"ligand": "Cl", "count": 2, "distances_Å": {"Y–Cl": 2.438}, "bond_order": 0.93, "relaxed_force_constant_N_per_m": 190, "ligand's_intrinsic_charge_e": -0.45}, {"ligand": "NCO", "count": 1, "distances_Å": {"Y–N": 2.123}, "bond_order": 0.77, "relaxed_force_constant_N_per_m": 247, "ligand's_intrinsic_charge_e": -0.49}], "angles_degrees": {"Cl–Y–Cl": [121], "Cl–Y–N": [119]}, "centre's_charge_e": {"intrinsic": 1.39, "Bader": 2.2}, "dipole_moment_D": 0.6, "highest_filled_level_eV": -8.71, "orbital_gap_eV": 5.92, "zero_point_energy_kJ_per_mol": 39.3, "entropy_at_298_K_J_per_mol_K": 386, "strongest_harmonic_infrared_bands_[cm⁻¹,km/mol]": [[387, 341], [659, 24], [668, 25], [1440, 79], [2328, 1951]], "atoms_Å": "Y 0.000 0.000 0.000; Cl 0.754 -2.319 -0.042; Cl 1.480 1.826 -0.647; O -4.201 0.922 1.300; C -3.110 0.683 0.962; N -1.985 0.437 0.614"}}, {"species": "YCl2", "name": "yttrium dichloride", "formula": "Cl2Y", "spin": "doublet", "⟨S²⟩_in_ωB97M-V": 0.75, "starts_relaxed": {"by the learned potential": 8, "by DFT, until clearly higher": 3}, "in_PBE0-D3(BJ)": {"bonds_to_the_centre": [{"ligand": "Cl", "count": 2, "distances_Å": {"Y–Cl": 2.416}, "bond_order": 1.0, "relaxed_force_constant_N_per_m": 193, "ligand's_intrinsic_charge_e": -0.42}], "angles_degrees": {"Cl–Y–Cl": [125]}, "centre's_charge_e": {"intrinsic": 0.84, "Bader": 1.48}, "centre's_intrinsic_spin_population": 1.0, "dipole_moment_D": 3.05, "highest_filled_level_eV": -5.04, "orbital_gap_eV": 2.55, "zero_point_energy_kJ_per_mol": 4.7, "entropy_at_298_K_J_per_mol_K": 309, "strongest_harmonic_infrared_bands_[cm⁻¹,km/mol]": [[350, 23], [376, 106]], "atoms_Å": "Y 0.000 0.000 0.000; Cl 2.415 -0.073 0.029; Cl -1.364 0.538 -1.920"}}, {"species": "NCO", "name": "the neutral radical of the isocyanato ligand", "formula": "CNO", "smiles": "[N]=C=O", "spin": "doublet", "⟨S²⟩_in_ωB97M-V": 0.764}], "run_times": ["search over shapes, conformers and spins, with the learned potential OrbMol-v2, 3 runs (3 to 6 atoms): 10 to 26 s each on 4 vCPUs (AMD EPYC).", "PBE0-D3(BJ) relaxations and vibrations, in the DFT code, 3 runs (3 to 6 atoms): 67 to 360 s each on 4 vCPUs (AMD EPYC, Intel Xeon).", "single points in four functionals, with PBE0's charges and bond orders, in the DFT code, 3 runs (3 to 6 atoms): 20 to 101 s each on 4 vCPUs (AMD EPYC).", "PBE0 single points without and with spin–orbit coupling, in the DFT code, 3 runs (3 to 6 atoms): 11 to 21 s each on 4 vCPUs (AMD EPYC).", "CCSD(T) in a triple-zeta basis, and MP2 in a quadruple-zeta one, in the DFT code (6 atoms): 38 s on 16 vCPUs (AMD EPYC).", "CCSD(T) in a triple-zeta basis, and MP2 in a quadruple-zeta one, in the DFT code (3 atoms): 43 s on 8 vCPUs (AMD EPYC).", "CCSD(T) in a triple-zeta basis, and MP2 in a quadruple-zeta one, in the DFT code (3 atoms): 20 s on 4 vCPUs (AMD EPYC).", "PBE0-D3(BJ) single points of the two unrelaxed fragments, in the DFT code (3 atoms): 10 s on 4 vCPUs (AMD EPYC)."]}